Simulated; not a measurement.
{"formula": "Na2HfSi2O7", "space_group": "P-1", "property": "point defect", "of": {"defect": "Hf on Si's site", "site": ["Si", "2i", 0.1867, 0.5606, 0.6643]}, "method": {"name": "HSE06 supercell at one k-point, with the atoms held where r²SCAN left them after a search in PBEsol, and corrected for its size", "program": "VASP 6.6.1, with our DFT code for the band gap and the permittivities, and pydefect 0.10.1 for the correction", "known_error": "This sort of defect wasn't checked systematically, but donors' levels deeper than 0.1 eV were 0.3 eV from measured ones on average, and anion vacancies' 0.5 eV; it binds localised holes less deeply than our study in r²SCAN, by up to 2 eV in the widest gaps."}, "notes": ["An electron that might trap itself beside it wasn't sought.", "The remaining notes are on the crystal's structure and ground state.", "The gap in r²SCAN is typically 20 to 30% too narrow, by our tests."], "caution": "Some of these results are doubtful; see the notes after them.", "structure": {"cell": {"a": 5.43, "b": 6.558, "c": 8.839, "alpha": 70.98, "beta": 87.72, "gamma": 86.04}, "sites": [["Na", "2i", 0.2399, 0.3875, 0.1057], ["Na", "2i", 0.2604, 0.1539, 0.5072], ["Hf", "2i", 0.2783, 0.7925, 0.2725], ["Si", "2i", 0.1867, 0.5606, 0.6643], ["Si", "2i", 0.2737, 0.8516, 0.8549], ["O", "2i", 0.0363, 0.0092, 0.7863], ["O", "2i", 0.0978, 0.5062, 0.326], ["O", "2i", 0.2196, 0.6139, 0.8348], ["O", "2i", 0.2167, 0.7804, 0.5138], ["O", "2i", 0.3218, 0.7849, 0.0438], ["O", "2i", 0.3879, 0.3713, 0.6627], ["O", "2i", 0.4738, 0.0701, 0.2463]], "relaxed_in": "r²SCAN", "starting_structure": "a calculated one from the Materials Cloud three-dimensional crystals database, as copied in the data set Massive Atomic Diversity"}, "values": {"stable_charges": null, "transition_levels": null}, "ground_state": {"method": "r²SCAN", "program": "our DFT code", "energy_above_hull_meV_per_atom": 0, "magnetic_order": "none"}, "notes_on_the_results": {"notes": ["Charges from +2 to −2 were calculated, in a supercell of 96 atoms whose images lie 10.6 Å apart. There, at one mean-value k-point, away from Γ, VASP relaxed 19 defect structures with PBEsol, and then, with r²SCAN, the best at each charge that the defect held. A relaxation stops, often at its first step in the second functional, once it is predicted to gain under 4 meV more in the first or 8 meV in the second, and that gain is counted. One that runs out of steps may have up to 50 meV left. The size correction (after Kumagai and Oba) uses a static permittivity of 8.0 to 12.0 by axis. Of two sites it is on the one that is lowest at a charge of 0, by 0.34 eV in PBEsol. Its other charges were started only there, and on another site its levels may differ.", "VASP then ran HSE06 on five of the defect's structures and on the perfect cell, with the atoms held. Those are the states that were stable in r²SCAN or might become so, with any other spin that lay lowest in PBEsol but that neither of the two could hold, and the hybrid hasn't tested any other charge. The valence-band top is the perfect cell's highest level, moved by r²SCAN's step from its k-point to the true top, and the gap of 6.5 eV is HSE06's by our DFT code. These values leave out spin–orbit coupling, which hardly changes the ground state's gap.", "Its levels in HSE06 aren't settled, since the study in r²SCAN, with self-interaction taken out, traps a hole on it, and the hybrid binds it less than that study does, and by under 0.6 eV if at all, on a structure from that study.", "Counting from the valence-band top, the study from r²SCAN's energies, in the same gap, has (+1/0) at 1.23 eV; (0/−1) at 6.26 eV; (−1/−2) at 6.46 eV. That study's energy at a charge of +1 isn't plain r²SCAN's, whose self-interaction tends to spread a carrier. The trapped hole's energy is taken from its orbital, as calculated in the same structure without that carrier.", "These further numbers aren't settled. By HSE06's own states, at +2, +1, 0, −1 and −2, the metastable (+1/0) lies 0.59 eV above the valence-band top, (+2/0) lies 0.60 eV above the valence-band top and (0/−1) lies 0.12 eV below the conduction-band bottom."]}, "run_times": {"this_property": ["Our DFT code, r²SCAN single point (24 atoms, 45 k-points): 7 s on 16 vCPUs (AMD EPYC).", "Our DFT code, HSE06 single point (24 atoms, 18 k-points): 53 s on 16 vCPUs (AMD EPYC).", "Our DFT code, r²SCAN single point with band energies (24 atoms, 72 k-points, bands at 4 k-points): 9 s on 16 vCPUs (AMD EPYC).", "Our DFT code, r²SCAN DFPT Γ-point phonons, permittivity and Born charges with their ground state (24 atoms, 45 k-points, further k-points of its own for the field's response): 70 s on 16 vCPUs (AMD EPYC).", "pydefect, finite-size charge corrections, 28 runs: 2 to 8 s each on 4 vCPUs, summing to 81 s.", "Its runs, timed or not, include those on the perfect crystal, and the semilocal search for the defect's structures."]}}